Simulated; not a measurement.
{"formula": "Gd(NO3)(OH)2", "space_group": "P2_1", "property": "a calculation that gave no result", "of": {"calculation": "magnetocrystalline anisotropy", "settings": {"functional": "r2SCAN", "self-consistent": true}}, "method": {"name": "magnetocrystalline anisotropy, for the crystal as relaxed in r²SCAN+rVV10", "program": "dft"}, "notes": ["The remaining notes are on the crystal's structure and ground state.", "The gap in r²SCAN+rVV10 is typically 20 to 30% too narrow, by our tests.", "r²SCAN+rVV10 can choose the wrong magnetic order, or give one to a crystal that really has none."], "structure": {"cell": {"a": 6.245, "b": 3.71, "c": 7.663, "beta": 97}, "sites": [["Gd", "2a", 0.2362, 0, 0.4059], ["N", "2a", 0.28, 0.3772, 0.0686], ["H", "2a", 0.0999, 0.9968, 0.7613], ["H", "2a", 0.3337, 0.4795, 0.6909], ["O", "2a", 0.0229, 0.0049, 0.6437], ["O", "2a", 0.1546, 0.115, 0.0773], ["O", "2a", 0.3138, 0.5116, 0.9296], ["O", "2a", 0.3742, 0.4974, 0.2146], ["O", "2a", 0.3766, 0.4942, 0.574]], "relaxed_in": "r²SCAN+rVV10", "starting_structure": "a measured one from the Crystallography Open Database"}, "ground_state": {"method": "r²SCAN+rVV10", "program": "dft", "energy_above_hull_meV_per_atom": 0, "magnetic_order": "antiferromagnetic"}, "notes_on_the_results": {"notes": ["The anisotropy is not settled, since the spins' response to spin–orbit coupling comes out unstable. An unstable response may be the method's fault, or the calculated collinear order may be no minimum."]}, "run_times": {"this_calculation": ["r²SCAN single point with force-theorem magnetic anisotropy, stopped by an error, 3 runs (36 atoms, 36 k-points, spin-polarised): 2.6 to 3.5 min each on 16 vCPUs (AMD EPYC), summing to 9.2 min."]}}